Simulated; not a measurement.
{"formula": "La6RhPt2", "space_group": "P2_1/c", "property": "electric field gradients and quadrupole couplings", "method": {"name": "r²SCAN", "program": "our DFT code", "known_error": "In our tests on 74 crystals, none a known magnet or with a U, 83 quadrupole couplings lay typically 10% from the measured ones, but small ones can be far off, and in four salts with nearly degenerate d orbitals Fe's Mössbauer splittings were mostly 1.6 to 3 times too large."}, "notes": ["The gradients are for atoms at rest. Vzz is the tensor's principal value of largest size. A coupling is the size of eQVzz/h, for the isotope's tabulated quadrupole moment Q (Stone, IAEA, INDC(NDS)-0833, 2021). A site's number counts its element's sites in the structure's order. The gradients are calculated with harder PAW data than usual, which can change the gradients at elements other than Pt by about a tenth.", "Spin–orbit coupling is left out, which can move the gradients at and beside Pt. In our tests it moved some heavy elements' by next to nothing, and Bi's in Bi₂Se₃ by over half.", "The gradient at Pt is what is left of large parts that cancel. In our repeats of gradients over 0.3 × 10²¹ V/m² that passed our other checks, our DFT code's and VASP's sizes differed by over a quarter at 3 of 36 sites of Pd and 12 of 55 of Pt.", "At La1, La2, La3 and Rh, a coarser mesh of k-points may change the gradient by up to a quarter, or by 0.04 × 10²¹ V/m² where it is small.", "The gradients are those of the magnetic state, whose order, uneven filling of the orbitals or slight distortion can give a site a gradient or an asymmetry that the structure's symmetry forbids. Where it makes a site's atoms differ, the largest is given. An NQR line leaves out the hyperfine field of that order, which would split it."], "caution": "The crystal's structure or ground state is in some doubt; see the notes after the results.", "structure": {"cell": {"a": 6.992, "b": 7.524, "c": 12.323, "beta": 119.65}, "sites": [["La", "4e", 0.0864, 0.0536, 0.2504], ["La", "4e", 0.2582, 0.6782, 0.0816], ["La", "4e", 0.3871, 0.184, 0.0676], ["Rh", "2a", 0, 0, 0], ["Pt", "4e", 0.3311, 0.1119, 0.7806]], "relaxed_in": "r²SCAN", "starting_structure": "a calculated one from the Alexandria database"}, "values": {"sites": {"La1": {"Vzz_1e21_V_per_m2": -8.64, "asymmetry": 0.51, "isotope": "139La", "quadrupole_coupling_size_MHz": 43.0, "highest_NQR_line_MHz": 8.97}, "La2": {"Vzz_1e21_V_per_m2": 5.39, "asymmetry": 0.49, "isotope": "139La", "quadrupole_coupling_size_MHz": 26.8, "highest_NQR_line_MHz": 5.61}, "La3": {"Vzz_1e21_V_per_m2": -5.84, "asymmetry": 0.67, "isotope": "139La", "quadrupole_coupling_size_MHz": 29.1, "highest_NQR_line_MHz": 5.94}, "Rh": {"Vzz_1e21_V_per_m2": 4.74, "asymmetry": 0.35}}}, "ground_state": {"method": "r²SCAN", "program": "our DFT code", "energy_above_hull_meV_per_atom": 29, "magnetic_order": "ferromagnetic", "kind_of_order_is_decided_in_this_method": false}, "notes_on_the_results": {"notes": ["By Löwdin's projections, Pt's d orbitals hold 8.97 electrons, and dxy + dx²−y² − (dxz + dyz)/2 − dz² is −0.04, with z along the axis of Vzz. These counts move charge from anions to cations, so they compare only between sites with like neighbours, and to about 0.03 electron. A positive imbalance makes Vzz more positive, but uneven p orbitals, which aren't counted, often outweigh it.", "The remaining notes are on the crystal's structure and ground state.", "The magnetic order is undecided, since a rougher run with opposed spins, which are slight within the atomic spheres, ended near or below parallel spins and wasn't followed up. DFT often gives a metal weak moments that the real one lacks, so this one's may not be real."]}, "run_times": {"this_property": ["Our DFT code, r²SCAN single point with electric field gradients, 2 runs (18 atoms, spin-polarised, 800 eV cutoff): 5.8 min (168 k-points) and 17 min (336 k-points) on 16 vCPUs.", "Our DFT code, r²SCAN single point (18 atoms, 168 k-points, spin-polarised): 11 min on 16 vCPUs (Intel Xeon).", "Together these used 8.8 vCPU-hours."]}}